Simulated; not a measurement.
{"formula": "Ca2SiO4", "space_group": "P2_1/m", "property": "relaxed structure and formation energy", "method": {"name": "r²SCAN", "program": "dft", "known_error": "On oxides and halides in our tests, it missed measured formation enthalpies by 0.07 eV per atom and volumes by 1% on average. Its competing phases and elements may have used one too. Put on one zero, their energies agreed within 0.13 meV per atom in nine of ten, but about one magnetic run in fifty ended in another state."}, "notes": ["A learned potential took the relaxation's first steps, and DFT finished it. No distortion of lower symmetry was looked for, except any that an order of spins or orbitals brings, so the crystal may be unstable against one.", "The hull is built from a list of measured and predicted phases of these elements, in the same method. Most of those were relaxed by a learned potential and then loosely by DFT, which in a few left the potential's cell as it was.", "A label such as Ca1 counts that element's sites, in the structure's order.", "The formation energy is relative to fcc Ca, diamond Si and O₂ molecules.", "The gap in r²SCAN is typically 20 to 30% too narrow, by our tests."], "values": {"formation_energy_eV_per_atom": -3.292, "energy_above_hull_meV_per_atom": 35, "cohesive_energy_eV_per_atom": 6.18, "band_gap_eV": 4.99, "gap_is_direct": true, "least_direct_gap_eV": 4.99, "density_g_per_cm3": 3.12, "volume_Å3_per_atom": 13.08, "magnetic_order": "none", "dimensions_of_bonding": 3, "is_polar": false, "nearest_neighbours_Å": {"Si–O": 1.62, "Ca–O": 2.29}, "neighbours": {"Ca1": "6 O (2 at 2.30, 2 at 2.34 and 2 at 2.40 Å) [CaO₆ octahedron, angles 82 to 98°]", "Ca2": "8 O (4 at 2.29 to 2.44 and 4 at 2.88 to 3.12 Å) and 2 Si at 3.01 and 3.08 Å [2 more O at 3.43 Å]", "Si": "4 O (2 at 1.62, 1 at 1.64 and 1 at 1.66 Å) [SiO₄ tetrahedron, angles 105 to 111°]", "O1": "1 Si at 1.64 Å and 4 Ca (2 at 2.34, 1 at 2.35 and 1 at 3.12 Å)", "O2": "1 Si at 1.66 Å and 4 Ca (2 at 2.40, 1 at 2.44 and 1 at 2.88 Å)", "O3": "1 Si at 1.62 Å and 2 Ca at 2.29 and 2.30 Å"}, "shortest_distances_of_other_pairs_Å": {"Ca–Ca": 3.41}, "lowest_mixture_of_other_formulas": [{"formula": "Ca8Si5O18", "space_group": "Pbcn", "share_of_atoms": 0.633, "formation_energy_eV_per_atom": -3.312, "structure_is_from": "the Materials Project"}, {"formula": "Ca3SiO5", "space_group": "P-1", "share_of_atoms": 0.367, "formation_energy_eV_per_atom": -3.287, "structure_is_from": "the Materials Project"}], "energy_above_that_mixture_meV_per_atom": 11}, "measured": ["Measured on Ca2SiO4 (phase not stated): density 2.97 g/cm³ (293 K, approximate).", "Measured on Ca2SiO4 (larnite, β, P21/c): density 3.338 g/cm³ (298 K, X-ray diffraction).", "Measured on Ca2SiO4 (monoclinic (belite), P21/c): density 3.28 g/cm³.", "Measured on Ca2SiO4 (β, P21/c): formation enthalpy -543.7 kcal/mol (298 K).", "Measured on Ca2SiO4 (phase not stated): formation enthalpy -2307.5 kJ/mol (single crystal, 298 K).", "Measured on Ca2SiO4 (larnite, P21/c): formation enthalpy -2307 kJ/mol (298 K).", "Measured on Ca2SiO4 (P21/c): volume 12.24 Å³/atom (diffraction).", "Measured on Ca2SiO4 (P21/c): volume 12.32 Å³/atom (diffraction).", "Measured on Ca2SiO4 (P21/c): volume 14.02 Å³/atom (298 K, diffraction)."], "structure": {"cell": {"a": 5.308, "b": 6.992, "c": 5.472, "beta": 115.65}, "sites": [["Ca", "2a", 0, 0, 0], ["Ca", "2e", 0.2895, 0.25, 0.649], ["Si", "2e", 0.6474, 0.25, 0.3479], ["O", "2e", 0.3046, 0.25, 0.226], ["O", "2e", 0.7629, 0.25, 0.6823], ["O", "4f", 0.2406, 0.5618, 0.7463]], "relaxed_in": "r²SCAN", "before_relaxation": {"source": "a calculated one from the Alexandria database", "space_group": "P2_1/m", "cell": {"a": 5.422, "b": 7.043, "c": 5.478, "beta": 115.59}, "sites": [["Ca", "2a", 0, 0, 0], ["Ca", "2e", 0.3133, 0.25, 0.667], ["Si", "2e", 0.6497, 0.25, 0.3489], ["O", "2e", 0.3097, 0.25, 0.2307], ["O", "2e", 0.7658, 0.25, 0.686], ["O", "4f", 0.245, 0.5608, 0.7509]]}}, "notes_on_the_results": {"notes": ["Through its 6 O, Ca1 shares faces with 2 Ca, edges with 4 Ca, and corners with 2 Ca (Ca–O–Ca 105°) and 6 Si. Through its 8 O, Ca2 shares faces with 2 Ca and 1 Si, edges with 4 Ca and 1 Si, and corners with 6 Ca and 3 Si. Through its 4 O, Si shares a face with 1 Ca, an edge with 1 Ca, and corners with 9 Ca.", "The crystal lies 35 meV per atom above another structure of this formula, a measured one (COD 9014595) in space group Pnma. That structure has a formation energy of −3.327 eV per atom and 13.7 Å³ per atom, and is listed with 28 atoms in its primitive cell. On its own mesh of k-points, that structure's gap is 4.8 eV in r²SCAN.", "No moments survive from a start with parallel spins.", "The band gap is direct, at Γ."]}, "run_times": {"relaxation_and_ground_state": ["The learned potential PET-MAD, first guess at the structure, which DFT may not use (14 atoms): 15 s on 4 vCPUs (Intel Xeon).", "r²SCAN single point, 2 runs (14 atoms): 17 s (48 k-points, spin-polarised) and 21 s (224 k-points) on 4 vCPUs (AMD EPYC).", "r²SCAN relaxation (14 atoms, 48 k-points, 7 steps): 27 s on 4 vCPUs (AMD EPYC).", "r²SCAN single point with band energies (14 atoms, 48 k-points, bands at 123 k-points): 10 s on 16 vCPUs (AMD EPYC).", "r²SCAN single point with band energies (14 atoms, 48 k-points, bands at 11 k-points): 11 s on 4 vCPUs (AMD EPYC).", "Together these used 8.7 vCPU-minutes."]}}